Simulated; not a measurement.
{"step": "Ru(acac)3* → Ru(CH3C(O)CHC(CH2)O)(acac)2* + H*", "covered_by": "O*, 10 in the cell, or 5.9 a nm²", "abbreviations": {"acac": "acetylacetonate, C5H7O2"}, "face": "Ru(10-15)", "about": "Part of a network of reactions for the thermal atomic layer deposition of Ru on itself. The slab was cut from the crystal at rev-vdW-DF2's lattice (a = 2.711, c = 4.276 Å), and is 7.2 Å thick, with its lowest 50% of atoms held. It has narrow (0001) terraces, between steps of both close-packed sorts. In rev-vdW-DF2's tests of this slab with Cl, CO and an adatom, a finer k-mesh than the energies' moved an energy of adsorption by up to 0.01 eV (0.6%), a wider cell (where the site was the same) by 0.01 eV (0.6%), and more held layers by 0.13 eV (7.0%), where the percentages are of those energies' mean size.", "method": "Plane-wave PAW DFT in our DFT code. rev-vdW-DF2 made the structures and vibrations, from starts that learned potentials proposed, and r²SCAN+rVV10, optB88-vdW and RPBE are single points on those structures. optB88-vdW is close kin to rev-vdW-DF2, so their agreement shows little. RPBE has no dispersion, so it binds large fragments too weakly, to the slab and to each other. A star marks what is adsorbed. Energies are electronic, with no zero-point energy unless they say so. PET-MAD ran with D3 dispersion. The slab is Ru100, with its lowest 50 atoms held, in a cell of 1.69 nm² by 27.5 Å, with a dipole correction. Its k-mesh is 2×2 shifted for structures and 2×2 shifted for energies, which are extrapolated from a Gaussian smearing of 0.2 eV. Each energy had a search for lower electronic states. rev-vdW-DF2's also tested for a magnet, and the other methods have spin only where it found one. In a bond or a structure the slab's atoms are marked (s) and the layer's (l), and z is from the slab's highest atom under the layer alone. Atoms count as bonded within 1.22 times the sum of their covalent radii plus 0.1 Å, and hollows of different stacking aren't told apart. Wavenumbers are with the slab held still, so by the reduced mass the stretch of a bond to one of its atoms is too low, by up to about half where that atom is much the lighter. The layer is held still too, so the stretch of a heavy atom's bond to one of its light atoms can be several times too low. The layer's copies are spectators, and whatever the equation names is added to them. Every structure has that same count, which stay whole on the slab but are arranged anew, and its energy is taken against the layer alone, as its own search arranged it, which needn't be the lowest way. What is added can squeeze the spectators into the rest of a small cell, which can cost more than on a wide face at this coverage. Only a metal atom that is added, bare or in a complex, may bond to spectators, and not if one of its ligands is their like. Any other bond to one counts as another species, and so as another step. Whether such a layer would form, or last at a process's temperature, isn't tested here. Each reactant and product is at its lowest found, in a cell of its own with the whole layer. But Ru(acac)3* was sought by landing the free molecule, so a lower form may lie behind a barrier. A path may pass through such a form, and the values still count from the given one.", "the_layer_alone_in_rev-vdW-DF2": {"copies_by_their_bonds": {"O to 3 Ru": 8, "O to 2 Ru": 2}}, "search": "The learned potential PET-MAD began 18 scans and 40 guesses with the bonds half made, tried tops in 64 further arrangements of the spectators, and refined the lowest. DFT tried 3 of its lowest paths, and a lower one may exist. Moves between sites, of the spectators too, are taken to be faster than the step.", "known_errors": ["Against 15 barriers of small molecules on Ru, Rh, Ir and NiAl, derived from measurements (three are those of functionals that match molecular beams, one of them RPBE), the mean absolute error was 0.41 eV (46% of the mean size) in rev-vdW-DF2, 0.50 (55%) in r²SCAN+rVV10, 0.35 (39%) in optB88-vdW and 0.16 (18%) in RPBE. On average rev-vdW-DF2 put the 7 from the gas 0.56 eV (77%) too low, the 5 splittings on the surface 0.29 eV (31%) too low and the 3 recombinations 0.28 eV (22%) too high. In rev-vdW-DF2, 29 differences between them of over 0.2 eV (0.87 on average) were 58% off, and 86% had the right sign. So rev-vdW-DF2 missed our pass mark (0.2 eV and 25%, with differences under 50% off and 85% right in sign). RPBE met it. Trends between faces are barely tested. No measured case had a halogen, a precursor or a large ligand, or was on Mo or a silicide.", "In all 26 whole reactions that were checked against tabulated enthalpies (of metal halides, carbonyls and RuO₄), all four methods put the way from the gaseous precursor to the film too far uphill, by a mean 1.6 to 1.9 eV a molecule (47% to 57% of the mean size). Their spread doesn't show this error, and how it's shared among the steps is unknown.", "That check is of clean faces. Among spectators only two values were checked, water's binding among O on Ru and CO's barrier to burning among O on Rh (with 0.44 of a layer, against the measured 0.5), and the mean absolute error was 0.18 eV (20% of the mean size) in rev-vdW-DF2, 0.33 (37%) in r²SCAN+rVV10, 0.18 (21%) in optB88-vdW and 0.27 (30%) in RPBE. These are too few for a pass.", "A lower arrangement may exist. A fragment that is no step's reactant has seldom had such a start.", "Of 161 random states and tops on covered faces, a search twice as long from another seed found one lower by over 0.1 eV for 29 (18%), by 1.12 eV at most, and only a higher one for 25. It found one for 1 of the 2 that had none.", "In 14 random cases with no spin in the narrower cells, VASP's r²SCAN+rVV10 gave the saddles' heights over their two ends within 0.008 eV of this program's on average (1.0% of their mean size), and 0.04 eV at worst."], "outcome": "The top is a saddle that was converged on DFT's forces, with a negative curvature along its mode. DFT relaxations from its two sides gave the structures before and after it. Those could stop at 0.05 eV/Å, so either may be a shelf and no true minimum.", "top_above_the_reactants_eV": {"covered": {"rev-vdW-DF2": 0.37, "r²SCAN+rVV10": 0.32, "optB88-vdW": 0.62, "RPBE": 0.7, "range": "0.38 eV, 76% of their mean size (0.30 eV without RPBE)"}, "clean": {"rev-vdW-DF2": 0.45, "r²SCAN+rVV10": 0.45, "optB88-vdW": 0.56, "RPBE": 0.73}}, "top_above_the_free_molecule_eV": {"covered": {"rev-vdW-DF2": -2.79, "r²SCAN+rVV10": -3.61, "optB88-vdW": -2.83, "RPBE": 2.26, "range": "5.87 eV, 204% of their mean size (0.82 eV without RPBE)", "signs": "differ, but only by RPBE's"}, "clean": {"rev-vdW-DF2": -5.15, "r²SCAN+rVV10": -5.98, "optB88-vdW": -5.07, "RPBE": -0.71}}, "rise_of_the_top_from_the_clean_face_eV": {"rev-vdW-DF2": 2.36, "r²SCAN+rVV10": 2.37, "optB88-vdW": 2.24, "RPBE": 2.97, "range": "0.73 eV, 29% of their mean size (0.13 eV without RPBE)", "signs": "agree"}, "entrance": "PET-MAD pressed the molecule through the layer onto the slab and lifted it off in several ways, and DFT relaxed only the highest point of the lowest one or two, with the height of its centre held and springs that keep its bonds from stretching far, which can raise it. A point whose layer then moved by over 0.8 Å is passed over, so the easiest way in may be lower. It lay 3.7 Å from the slab, and at -0.70 eV against the free molecule in rev-vdW-DF2. So no clear barrier over the gas was seen, but the potential may hide one further in.", "rates": {"about": "By transition-state theory, at kT/h over the highest in free energy of the top and the two sides, with no tunnelling, diffusion or count of equivalent paths. Where two fragments meet, a constant is per site, and is to be multiplied by both coverages. The adsorbate's atoms vibrate harmonically on a rigid slab, with imaginary modes and those under 50 cm⁻¹ raised to that, which understates the entropy of what is loosely bound. They leave out the layer's own vibrations and the entropy of its arrangements. The products apart have no energy here, so no rise to them is counted.", "°C": [200, 300, 400], "forward": {"rev-vdW-DF2_zero_point_change_to_the_top_eV": -0.14, "rev-vdW-DF2_prefactor_over_the_top_at_300_°C_per_s": "5.1e+11", "log10_rate_constant_per_s": {"rev-vdW-DF2": [9.3, 9.7, 10.0], "r²SCAN+rVV10": [9.8, 10.2, 10.4], "optB88-vdW": [6.6, 7.5, 8.2], "RPBE": [5.8, 6.8, 7.6], "range": [4.0, 3.4, 2.8], "range_without_RPBE": [3.2, 2.7, 2.2]}}, "from_the_gas": {"about": "Of an ideal gas that is trapped at every collision, and then either leaves or takes this step, on 15 sites a nm². It assumes a free way to where the path begins, which may be a ready hole in the layer, so the real chance may be orders of magnitude lower.", "collisions_per_site_and_s_at_10_Pa": [4000.0, 3700.0, 3400.0], "log10_chance_per_collision_if_the_way_in_is_free": {"rev-vdW-DF2": [0.0, 0.0, 0.0], "r²SCAN+rVV10": [0.0, 0.0, 0.0], "optB88-vdW": [0.0, 0.0, 0.0], "RPBE": [-34.6, -30.6, -27.7], "range": [34.6, 30.6, 27.7], "range_without_RPBE": [0.0, 0.0, 0.0]}}}, "in_rev-vdW-DF2": {"apart": {"Ru(acac)3*": "Ru to 2 Ru; O to 1 Ru (×5); C to 1 Ru (×2)"}, "along_the_path": {"before": {"eV_against_the_top_on_the_structures_mesh": -0.32, "parting_C25–H27_Å": 1.14, "bonded": "Ru to 3 Ru; O to 1 Ru (×5); C to 1 Ru (×4)"}, "top": {"eV_against_the_top_on_the_structures_mesh": 0.0, "parting_C25–H27_Å": 1.48, "bonded": "Ru to 3 Ru; O to 1 Ru (×5); C to 1 Ru (×5); H to 1 Ru"}, "after": {"eV_against_the_top_on_the_structures_mesh": -0.46, "parting_C25–H27_Å": 2.25, "bonded": "Ru to 3 Ru; O to 1 Ru (×5); C to 1 Ru (×5); H to 3 Ru"}}, "at_the_top": {"bonds_to_the_slab_Å": {"Ru1–Ru(s)": [2.85, 2.94, 3.06], "O15–Ru(s)": [2.33], "C20–Ru(s)": [2.25], "O21–Ru(s)": [2.05], "C22–Ru(s)": [2.25], "C25–Ru(s)": [2.35], "H27–Ru(s)": [1.74], "O29–Ru(s)": [2.22], "O35–Ru(s)": [2.13], "C36–Ru(s)": [2.18], "C38–Ru(s)": [2.24], "O43–Ru(s)": [2.06]}, "own_bonds_Å": {"C2–C6": 1.51, "Ru1–O7": 2.02, "C6–O7": 1.28, "C6–C8": 1.4, "C8–C10": 1.4, "C10–C11": 1.5, "Ru1–O15": 2.06, "C10–O15": 1.3, "C16–C20": 1.5, "Ru1–O21": 2.01, "C20–O21": 1.37, "C20–C22": 1.43, "C22–C24": 1.43, "C24–C25": 1.46, "Ru1–O29": 2.08, "C24–O29": 1.32, "C30–C34": 1.5, "C34–O35": 1.26, "C34–C36": 1.45, "C36–C38": 1.49, "C38–C39": 1.52, "Ru1–O43": 2.08, "C38–O43": 1.38}, "bader_charge_e": -0.94, "bader_charges_e": {"Ru1": 1.19, "C2": 0.02, "C6": 0.73, "O7": -1.05, "C8": -0.05, "C10": 0.7, "C11": 0.01, "O15": -1.07, "C16": 0.04, "C20": 0.46, "O21": -1.0, "C22": -0.1, "C24": 0.66, "C25": -0.18, "O29": -1.08, "C30": -0.0, "C34": 0.82, "O35": -1.08, "C36": -0.17, "C38": 0.44, "C39": 0.03, "O43": -1.04}, "work_function_eV": {"the_layer_alone": 5.87, "with_it": 4.04}, "wavenumbers_cm-1": "932i 54 64 78 85 100 102 104 109 120 125 133 143 166 180 181 198 212 222 228 236 243 250 253 257 264 274 283 285 303 305 310 330 341 355 387 399 427 439 442 450 462 475 509 531 553 557 571 588 613 629 638 644 673 711 774 779 790 830 862 879 911 916 918 939 953 974 991 993 1001 1007 1009 1011 1014 1016 1018 1069 1096 1121 1149 1186 1197 1218 1253 1281 1317 1339 1340 1349 1351 1354 1356 1370 1394 1400 1408 1412 1416 1417 1420 1424 1429 1430 1434 1462 1495 1499 1514 1571 2914 2923 2923 2933 2952 2953 2983 2995 3003 3008 3011 3019 3022 3039 3049 3050 3051 3058 3067 3104", "to_the_nearest_spectators_Å": ["H28–O(l) 2.13", "H14–O(l) 2.25", "H42–O(l) 2.33"], "structure_Å": "Ru1 0.00 0.00 1.27; C2 -0.39 -0.16 5.53; H3 0.08 -0.81 6.29; H4 -1.48 -0.27 5.58; H5 -0.15 0.89 5.77; C6 0.10 -0.48 4.14; O7 -0.54 0.14 3.22; C8 1.17 -1.37 3.96; H9 1.54 -1.85 4.87; C10 1.90 -1.67 2.80; C11 3.06 -2.61 2.91; H12 3.02 -3.34 2.07; H13 3.04 -3.15 3.86; H14 4.00 -2.06 2.82; O15 1.66 -1.17 1.62; C16 1.76 3.56 2.88; H17 2.80 3.40 2.57; H18 1.55 4.63 2.90; H19 1.63 3.14 3.89; C20 0.83 2.84 1.93; O21 1.21 1.54 1.75; C22 -0.54 3.24 1.79; H23 -0.78 4.20 2.25; C24 -1.69 2.49 1.39; C25 -2.96 3.21 1.29; H26 -2.94 4.18 1.80; H27 -2.74 3.94 0.02; H28 -3.83 2.62 1.61; O29 -1.68 1.21 1.06; C30 0.34 -5.17 3.24; H31 0.04 -4.65 4.16; H32 1.43 -5.27 3.19; H33 -0.12 -6.17 3.25; C34 -0.17 -4.44 2.03; O35 0.66 -4.10 1.14; C36 -1.57 -4.10 1.93; H37 -2.21 -4.58 2.68; C38 -1.91 -2.66 1.75; C39 -2.71 -2.05 2.88; H40 -2.11 -2.12 3.80; H41 -3.64 -2.60 3.04; H42 -2.94 -1.00 2.70; O43 -0.94 -1.86 1.18; Ru(s) -0.05 0.51 -1.62; Ru(s) -1.33 -1.78 -0.84; Ru(s) 1.90 1.55 -0.19; Ru(s) 3.20 -0.91 -0.11; Ru(s) 0.58 3.82 -0.08; Ru(s) -3.89 2.97 -0.85; Ru(s) -2.60 0.65 -0.87; Ru(s) -0.04 -4.15 -0.87; Ru(s) -2.54 -3.90 -0.01; O(l) -5.84 1.96 1.38; O(l) 4.86 -1.54 0.81; O(l) -4.73 -0.65 1.24"}}, "notes": ["In RPBE the reactant lies above the free molecule at this structure, so barriers and rates from that state mean little there."], "run_times": ["a search for a fragment's layers with the learned potential PET-MAD (140 atoms): 4,876 s on 16 vCPUs (AMD EPYC).", "anneals by molecular dynamics, and relaxations with a learned potential, and not DFT (110 atoms): 48 s on one shared H100.", "relaxations with a learned potential, and not DFT (110 atoms): 1 s on one shared H100.", "rev-vdW-DF2 relaxation of a slab in our DFT code, 5 runs (110 atoms): 116 to 417 s each on 16 vCPUs (AMD EPYC, Intel Xeon).", "rev-vdW-DF2 single point on a slab in our DFT code, with a search for lower electronic states, 4 runs (110 to 153 atoms): 84 to 2,981 s each on 16 vCPUs (AMD EPYC, Intel Xeon).", "a search for a fragment's poses with the learned potential PET-MAD (143 atoms): 3,993 s on 16 vCPUs (Intel Xeon).", "a search for a step's saddles with the learned potential PET-MAD, 2 runs (143 to 153 atoms): 1,555 to 2,333 s each on 16 vCPUs (Intel Xeon).", "a search for a fragment's poses among spectators with the learned potential PET-MAD (153 atoms): 2,736 s on 16 vCPUs (AMD EPYC).", "rev-vdW-DF2 search for a saddle and its ends in our DFT code, with the learned potential PET-MAD choosing the steps (153 atoms): 7,029 s on 16 vCPUs (Intel Xeon).", "r²SCAN+rVV10 single point on a slab in our DFT code, with a search for lower electronic states, 2 runs (110 to 153 atoms): 303 to 1,270 s each on 16 vCPUs (AMD EPYC, Intel Xeon).", "optB88-vdW single point on a slab in our DFT code, with a search for lower electronic states, 2 runs (110 to 153 atoms): 103 to 210 s each on 16 vCPUs (AMD EPYC, Intel Xeon).", "RPBE single point on a slab in our DFT code, with a search for lower electronic states, 2 runs (110 to 153 atoms): 75 to 164 s each on 16 vCPUs (AMD EPYC, Intel Xeon).", "rev-vdW-DF2 force constants of an adsorbate by finite differences in our DFT code, 8 runs (153 atoms): 1,583 to 2,854 s each on 16 vCPUs (AMD EPYC, Intel Xeon)."]}